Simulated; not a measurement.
{"material": "amorphous SiO₂/largely crystalline HfO₂ with an oxide layer of 50% La and 50% Pm", "family": "dipole layers between amorphous silica and largely crystalline hafnia", "design": {"dopant": "La", "codopant": "Pm", "share": 50}, "added_cations_1e14_per_cm2": {"La": 3.63, "Pm": 3.63}, "method": "Learned potentials made this structure. NEP89 quenched the two films, and PET-MAD relaxed them, and then, with every mass set to 25 u, melted the middle of the stack at 5000 K, held it at 3200 K for 4.5 ps, cooled it to 1400 K in 9 ps and then to 100 K, and relaxed it. r²SCAN in our DFT code at 500 eV (PAW, Γ point, dipole correction) then relaxed it for up to 12 steps, towards 0.12 eV/Å. Atoms tagged 0 stayed where the potentials put them, and those tagged 2 moved as one body. The undoped stacks' and crystalline oxides' values were calculated beforehand in our DFT code, with the same PAW files. A threshold shift is the vacuum step of a blank, which is the same stack with a layer of HfO₂, less this stack's. The learned potential is poor for open 4f shells, so it melted La in place of Pm, and only the DFT relaxation tells the two apart. There Pm is trivalent, with its 4f electrons held in the core, so their levels are left out of the gap.", "check_against_measurements": "This method missed its check: for six elements, differences between mean shifts were 0.32 V off, where 0.25 was allowed and predicting no change gives 0.44. That supports a large change's direction, and not its size. The other quantities are unchecked. No measured shift was compared for Pm.", "limits": "There is no silicon channel, gate metal or fixed charge, and the layer was put at the interface by hand. The potentials have no explicit long-range electrostatics. PET-MAD's energies favour large dipoles more than r²SCAN's do, so it probably exaggerates differences between layers. The slab's free faces can set its gap. The melt's height is fixed by an assumed volume for each oxide, which the added thickness mostly repeats.", "note": "This is one small glass. Its step scatters from glass to glass by 0.6 to 1.2 V, depending on the layer, so only the mean of many is a prediction. A state's shares are as our DFT code divides it among the atoms, and another division would give other shares.", "caution": "Some of these results are doubtful; see the notes after them.", "zero_of_the_shifts": "The blank only adds HfO₂ to HfO₂, which should shift nothing, yet its vacuum step lies 0.26 ± 0.05 V from that of the stack with no layer, for an unknown cause. So the zero of these shifts is unsure by about that much, and those from the blank were mostly more negative than the measured ones.", "threshold_shift_of_all_cells_V": {"mean": -0.675, "standard_error": 0.064, "cells": 128, "mean_from_the_stack_with_no_layer": -0.411}, "r2SCAN": {"vacuum_step_hafnia_less_silica_eV": -1.79, "slab_gap_eV": 3.985, "highest_filled_state_shares": {"O": 0.93, "Si": 0.0, "Hf": 0.03, "Pm": 0.03, "La": 0.01}, "lowest_empty_state_shares": {"O": 0.38, "Si": 0.0, "Hf": 0.61, "Pm": 0.0, "La": 0.0}, "threshold_shift_V": -0.154, "largest_force_left_eV_per_angstrom": 0.083, "dopants": {"La": {"effective_coordination_number": 4.82, "oxygen_bond_angstrom": 2.379, "share_of_its_oxygens_on_Si": 0.62, "share_of_its_oxygens_on_Hf": 0.43}, "Pm": {"effective_coordination_number": 5.28, "oxygen_bond_angstrom": 2.374, "share_of_its_oxygens_on_Si": 0.63, "share_of_its_oxygens_on_Hf": 0.42}}, "Si_O_Si_bridges": 39, "oxygens_on_one_Si": 18, "O_O_bonds": 0}, "structure_from_the_learned_potentials": {"cell_angstrom": [10.5, 10.5, 30.0], "elements": "O O O O O Si Si O Si Si Si Si O O O O O O Si O O O Si O Si Si O Si Si O O O O O O Si O O O O Si O O O O Si Si Si O O O Si Si Si O O O O O O O Si O O O Si O O Si Si O O Hf Hf O Hf Hf O Hf O O O O O Hf O O O O Hf O O Hf Hf Hf Hf Hf O Hf O O Hf Hf O O O O O O O O Hf O O Hf O Hf O O O O O Hf O O Hf O O O O O Hf O O O O Hf O Hf O O O Hf O Pm La La O O Pm O O La O Pm O O O Pm O O O O La", "tags": "11100010101011010011110001001100010111001110101101010011110111000111000021212112221112111112212111112221211122222222222121111112212221112112122211111111111111111111", "positions_angstrom": [[2.973, 1.718, 14.586], [1.436, 7.625, 10.249], [7.944, 7.57, 14.744], [3.056, 2.138, 5.531], [9.836, 2.84, 7.824], [6.588, 8.017, 8.781], [0.083, 6.371, 15.997], [6.633, 6.939, 7.577], [2.817, 8.22, 9.608], [5.746, 5.693, 7.089], [4.8, 2.118, 11.498], [9.728, 3.36, 6.27], [10.321, 8.275, 8.455], [4.954, 8.804, 15.567], [7.892, 8.933, 8.626], [1.616, 9.818, 11.944], [4.562, 0.267, 6.699], [6.863, 2.815, 7.764], [7.885, 6.186, 10.854], [0.34, 1.813, 9.944], [4.186, 3.122, 12.635], [6.676, 7.153, 10.16], [1.737, 2.535, 6.365], [1.404, 1.349, 7.441], [3.181, 6.99, 6.944], [0.14, 7.028, 9.462], [0.522, 5.616, 8.773], [4.098, 9.515, 7.565], [9.23, 8.574, 14.583], [3.98, 9.483, 13.251], [2.936, 9.624, 8.717], [5.341, 8.984, 8.454], [10.031, 4.957, 6.395], [10.166, 0.87, 12.717], [1.696, 6.51, 6.543], [10.476, 9.944, 12.075], [3.71, 8.61, 10.919], [10.026, 3.88, 12.792], [3.284, 7.019, 8.579], [5.412, 4.876, 8.45], [3.238, 9.9, 11.89], [9.685, 9.7, 10.63], [6.721, 4.268, 15.669], [1.871, 3.975, 7.134], [2.037, 4.131, 13.754], [6.883, 3.196, 6.169], [0.456, 3.967, 14.111], [3.355, 3.191, 14.066], [3.531, 8.483, 6.442], [0.197, 2.884, 15.238], [0.426, 2.668, 5.409], [5.323, 5.106, 15.611], [5.512, 3.273, 8.564], [0.095, 1.511, 8.397], [9.914, 8.797, 13.11], [7.85, 4.584, 10.928], [9.325, 6.761, 10.34], [1.656, 6.184, 16.342], [6.562, 4.777, 6.04], [6.272, 1.66, 12.002], [7.875, 2.236, 13.909], [9.352, 9.45, 9.039], [9.449, 0.382, 8.299], [4.343, 6.039, 6.364], [8.344, 2.953, 5.562], [6.794, 1.1, 13.468], [5.203, 2.838, 10.095], [7.678, 6.663, 12.38], [0.892, 5.282, 7.235], [4.426, 1.811, 6.322], [4.299, 2.592, 7.745], [5.72, 2.302, 5.474], [7.417, 1.811, 24.161], [0.282, 3.006, 20.462], [2.164, 0.667, 24.58], [0.275, 8.191, 20.401], [3.916, 1.817, 24.16], [5.688, 9.522, 20.886], [9.246, 0.414, 19.111], [2.161, 5.921, 24.588], [0.413, 3.07, 22.582], [9.164, 8.36, 24.529], [3.701, 6.503, 19.394], [8.858, 9.864, 15.472], [4.081, 2.982, 20.488], [5.668, 0.667, 24.583], [7.24, 6.94, 18.63], [4.321, 3.948, 18.77], [2.182, 3.873, 20.792], [7.421, 2.972, 20.413], [9.145, 4.315, 20.931], [0.411, 5.596, 22.773], [3.912, 7.071, 24.158], [2.223, 10.495, 18.892], [9.164, 9.728, 23.051], [5.637, 5.573, 19.118], [7.409, 8.19, 20.386], [5.692, 4.329, 20.919], [9.19, 5.569, 19.079], [9.031, 7.006, 20.524], [9.162, 5.919, 24.591], [0.413, 1.814, 24.161], [5.665, 9.732, 23.055], [9.091, 1.79, 20.595], [5.664, 5.923, 24.587], [4.079, 9.319, 18.834], [5.452, 0.559, 17.196], [0.706, 6.548, 19.41], [7.416, 0.346, 22.763], [5.663, 3.109, 24.535], [9.165, 3.105, 24.543], [2.163, 9.734, 23.052], [2.16, 8.362, 24.524], [0.413, 8.322, 22.571], [7.414, 7.068, 24.16], [0.413, 0.349, 22.765], [9.163, 4.478, 23.068], [7.423, 3.068, 22.582], [5.66, 8.363, 24.53], [0.838, 1.306, 19.579], [3.914, 8.323, 22.572], [5.7, 1.107, 14.674], [4.026, 0.209, 15.646], [2.17, 9.122, 20.777], [2.538, 0.69, 17.114], [5.607, 0.379, 19.24], [0.314, 9.43, 18.784], [7.418, 8.318, 22.573], [3.913, 5.595, 22.775], [5.771, 1.793, 20.736], [3.917, 0.349, 22.767], [5.664, 4.483, 23.065], [2.166, 3.108, 24.535], [7.435, 9.594, 18.846], [0.066, 4.044, 18.78], [7.43, 4.382, 18.911], [0.412, 7.07, 24.157], [5.327, 6.182, 14.369], [4.064, 8.135, 20.449], [9.162, 0.662, 24.581], [9.151, 9.515, 20.879], [7.416, 5.595, 22.774], [2.161, 4.481, 23.064], [3.916, 3.071, 22.578], [7.354, 2.001, 16.454], [2.218, 5.073, 18.341], [6.084, 8.209, 13.089], [7.232, 10.09, 13.128], [0.012, 7.861, 15.363], [6.857, 8.342, 16.773], [3.639, 1.216, 19.669], [10.274, 5.387, 14.705], [9.141, 2.414, 11.281], [7.31, 1.617, 18.812], [3.023, 7.588, 14.909], [9.442, 1.17, 17.311], [2.332, 9.525, 15.305], [5.78, 6.986, 20.661], [7.964, 4.853, 13.747], [5.103, 5.937, 17.005], [3.806, 0.831, 11.326], [9.5, 6.13, 17.143], [4.129, 4.019, 15.262], [0.505, 0.685, 15.528]]}, "structure_after_r2SCAN": {"cell_angstrom": [10.5, 10.5, 30.0], "elements": "O O O O O Si Si O Si Si Si Si O O O O O O Si O O O Si O Si Si O Si Si O O O O O O Si O O O O Si O O O O Si Si Si O O O Si Si Si O O O O O O O Si O O O Si O O Si Si O O Hf Hf O Hf Hf O Hf O O O O O Hf O O O O Hf O O Hf Hf Hf Hf Hf O Hf O O Hf Hf O O O O O O O O Hf O O Hf O Hf O O O O O Hf O O Hf O O O O O Hf O O O O Hf O Hf O O O Hf O Pm La La O O Pm O O La O Pm O O O Pm O O O O La", "tags": "11100010101011010011110001001100010111001110101101010011110111000111000021212112221112111112212111112221211122222222222121111112212221112112122211111111111111111111", "positions_angstrom": [[3.261, 2.02, 14.606], [1.455, 7.645, 10.246], [8.269, 7.756, 14.769], [3.056, 2.138, 5.531], [9.836, 2.84, 7.824], [6.588, 8.017, 8.781], [0.457, 6.705, 15.909], [6.633, 6.939, 7.577], [2.842, 8.227, 9.611], [5.746, 5.693, 7.089], [4.991, 2.147, 11.547], [9.728, 3.36, 6.27], [10.337, 8.274, 8.42], [5.417, 9.389, 15.756], [7.892, 8.933, 8.626], [1.741, 9.943, 11.869], [4.562, 0.267, 6.699], [6.863, 2.815, 7.764], [7.917, 6.293, 10.908], [0.387, 1.826, 9.926], [4.351, 3.259, 12.547], [6.69, 7.179, 10.176], [1.737, 2.535, 6.365], [1.404, 1.349, 7.441], [3.181, 6.99, 6.944], [0.167, 7.048, 9.449], [0.522, 5.616, 8.773], [4.098, 9.515, 7.565], [9.542, 8.757, 14.532], [4.005, 9.259, 13.275], [2.936, 9.624, 8.717], [5.341, 8.984, 8.454], [10.031, 4.957, 6.395], [10.296, 1.005, 12.633], [1.696, 6.51, 6.543], [10.6, 10.08, 11.977], [3.782, 8.62, 10.874], [10.276, 4.194, 12.77], [3.284, 7.019, 8.579], [5.412, 4.876, 8.45], [3.358, 9.842, 11.921], [9.768, 9.728, 10.583], [7.021, 4.761, 15.645], [1.871, 3.975, 7.134], [2.305, 4.394, 13.716], [6.883, 3.196, 6.169], [0.734, 4.225, 14.074], [3.627, 3.469, 14.007], [3.531, 8.483, 6.442], [0.467, 3.092, 15.138], [0.426, 2.668, 5.409], [5.569, 5.507, 15.542], [5.512, 3.273, 8.564], [0.095, 1.511, 8.397], [9.99, 8.958, 12.994], [7.892, 4.705, 11.132], [9.342, 6.797, 10.311], [2.02, 6.502, 16.272], [6.562, 4.777, 6.04], [6.494, 1.832, 12.082], [8.109, 2.64, 13.947], [9.368, 9.448, 9.017], [9.449, 0.382, 8.299], [4.343, 6.039, 6.364], [8.344, 2.953, 5.562], [7.047, 1.45, 13.597], [5.307, 2.759, 10.078], [7.814, 6.877, 12.403], [0.892, 5.282, 7.235], [4.426, 1.811, 6.322], [4.299, 2.592, 7.745], [5.72, 2.302, 5.474], [7.664, 2.407, 24.132], [0.511, 3.585, 20.446], [2.411, 1.263, 24.551], [0.509, 8.786, 20.367], [4.164, 2.413, 24.131], [5.932, 10.1, 20.867], [9.455, 1.017, 19.084], [2.408, 6.517, 24.559], [0.661, 3.666, 22.553], [9.411, 8.956, 24.5], [3.974, 7.129, 19.3], [9.24, 9.982, 15.546], [4.32, 3.563, 20.486], [5.916, 1.263, 24.554], [7.501, 7.504, 18.533], [4.568, 4.506, 18.773], [2.421, 4.458, 20.771], [7.664, 3.581, 20.392], [9.393, 4.922, 20.901], [0.659, 6.192, 22.744], [4.159, 7.667, 24.129], [2.44, 11.095, 18.92], [9.412, 10.324, 23.022], [5.883, 6.152, 19.052], [7.644, 8.779, 20.318], [5.94, 4.937, 20.888], [9.452, 6.15, 19.032], [9.262, 7.609, 20.458], [9.409, 6.515, 24.562], [0.66, 2.41, 24.132], [5.913, 10.328, 23.026], [9.322, 2.394, 20.592], [5.911, 6.519, 24.558], [4.308, 9.944, 18.805], [5.593, 1.429, 17.317], [0.965, 7.121, 19.444], [7.664, 0.942, 22.734], [5.911, 3.705, 24.506], [9.412, 3.701, 24.514], [2.41, 10.33, 23.023], [2.408, 8.958, 24.495], [0.66, 8.918, 22.542], [7.662, 7.664, 24.131], [0.66, 0.945, 22.736], [9.411, 5.074, 23.039], [7.671, 3.664, 22.553], [5.907, 8.959, 24.501], [1.012, 1.888, 19.54], [4.162, 8.919, 22.543], [5.973, 1.567, 14.809], [4.287, 0.747, 15.87], [2.411, 9.706, 20.761], [2.715, 1.371, 17.19], [5.848, 0.997, 19.266], [0.546, 10.006, 18.742], [7.666, 8.914, 22.544], [4.16, 6.191, 22.746], [6.015, 2.394, 20.745], [4.165, 0.945, 22.738], [5.911, 5.079, 23.036], [2.413, 3.704, 24.506], [7.65, 10.171, 18.769], [0.304, 4.6, 18.758], [7.683, 4.965, 18.869], [0.659, 7.666, 24.128], [5.499, 6.65, 14.377], [4.31, 8.738, 20.399], [9.41, 1.258, 24.552], [9.372, 10.116, 20.836], [7.663, 6.191, 22.745], [2.408, 5.077, 23.035], [4.163, 3.667, 22.549], [7.487, 2.586, 16.491], [2.472, 5.62, 18.38], [6.351, 8.514, 13.107], [7.472, 10.41, 13.416], [0.444, 8.122, 15.134], [7.407, 8.889, 16.696], [3.841, 1.787, 19.756], [10.533, 5.6, 14.76], [9.325, 2.64, 11.341], [7.566, 2.207, 18.836], [3.581, 8.019, 15.271], [9.52, 1.61, 17.209], [2.726, 9.948, 15.643], [6.032, 7.579, 20.583], [8.328, 5.167, 13.759], [5.23, 6.317, 16.926], [4.106, 0.762, 11.519], [9.896, 6.672, 17.114], [4.5, 4.331, 15.102], [0.76, 0.951, 15.599]]}, "notes_on_the_results": {"known_limit": "Where our DFT code holds a lanthanide's 4f shell in the core, it uses pslibrary's PAW files with an added f projector. That projector was set by agreement with VASP, so a repeat in VASP isn't wholly independent. "}, "run_times": ["melt and quench of 2 cells with the learned potential PET-MAD, 64 runs (164 atoms): 2,078 to 4,706 s each on 4 vCPUs (AMD EPYC, Intel Xeon).", "r²SCAN relaxation in our DFT code, 128 runs (164 atoms): 149 to 1,070 s each on 16 vCPUs (AMD EPYC, Intel Xeon).", "HSE06 single point in our DFT code, 4 runs (164 atoms): 526 to 915 s each on 16 vCPUs (AMD EPYC, Intel Xeon)."]}